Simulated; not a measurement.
{"formula": "Cs3NaAg2F9", "space_group": "P-3m1", "property": "relaxed structure and formation energy", "method": {"name": "r²SCAN", "program": "dft", "known_error": "On oxides and halides in our tests, it missed measured formation enthalpies by 0.07 eV per atom and volumes by 1% on average. Its competing phases and elements may have used any of our builds. Put on one zero, their energies agreed within 0.13 meV per atom in nine of ten, but about one magnetic run in fifty ended in another state."}, "notes": ["A learned potential took the relaxation's first steps, and DFT finished it. No distortion of lower symmetry was looked for, except any that an order of spins or orbitals brings, so the crystal may be unstable against one.", "The hull is built from a list of measured and predicted phases of these elements, in the same method. Most of those were relaxed by a learned potential and then loosely by DFT, which in a few left the potential's cell as it was.", "In our tests the cohesive energies of 22 transition metals missed by 0.4 eV per atom on average, and a compound carries its elements' errors in proportion.", "A label such as Cs1 counts that element's sites, in the structure's order.", "The formation energy is relative to bcc Cs, bcc Na, fcc Ag and F₂ molecules.", "Our list of phases has no other structure of this formula, so none was compared.", "Its gap is called direct or indirect in the zone of the magnetic cell, which is twice as large as the crystal's primitive cell and folds its bands.", "r²SCAN can choose the wrong magnetic order, or give one to a crystal that really has none."], "caution": "Some of these results are doubtful; see the notes after them.", "values": {"formation_energy_eV_per_atom": -2.259, "energy_above_hull_meV_per_atom": 16, "cohesive_energy_eV_per_atom": 3.38, "band_gap_eV": 0.48, "gap_is_direct": false, "least_direct_gap_eV": 0.52, "density_g_per_cm3": 5.2, "volume_Å3_per_atom": 17.21, "magnetic_order": "antiferromagnetic", "kind_of_order_is_decided_in_this_method": true, "net_moment_μB_per_formula_unit": 0.0, "dimensions_of_bonding": 3, "is_polar": false, "nearest_neighbours_Å": {"Ag–F": 2.12, "Na–F": 2.32, "Cs–F": 3.07}, "neighbours": {"Cs1": "12 F (6 at 3.07 and 6 at 3.12 Å) [CsF₁₂ cuboctahedron]", "Cs2": "12 F (3 at 3.10, 6 at 3.13 and 3 at 3.19 Å) [CsF₁₂ cuboctahedron]", "Na": "6 F at 2.32 Å [NaF₆ octahedron]", "Ag": "6 F (3 at 2.12 and 3 at 2.18 Å) [AgF₆ octahedron]", "F1": "2 Ag at 2.18 Å (180° apart) and 4 Cs (2 at 3.12 and 2 at 3.19 Å)", "F2": "1 Ag at 2.12 Å, 1 Na at 2.32 Å and 4 Cs (1 at 3.07, 1 at 3.10 and 2 at 3.13 Å)"}, "shortest_distances_of_other_pairs_Å": {"Cs–Ag": 3.79, "Cs–Na": 3.79}, "lowest_mixture_of_other_formulas": [{"formula": "Cs4NaAg3F12", "space_group": "I4/mmm", "share_of_atoms": 0.667, "formation_energy_eV_per_atom": -2.228, "structure_is_from": "Alexandria"}, {"formula": "Cs2NaAgF6", "space_group": "Fm-3m", "share_of_atoms": 0.333, "formation_energy_eV_per_atom": -2.368, "structure_is_from": "our own calculations"}], "energy_above_that_mixture_meV_per_atom": 16}, "structure": {"cell": {"a": 6.242, "c": 7.651}, "sites": [["Cs", "1a", 0, 0, 0], ["Cs", "2d", "1/3", "2/3", 0.3447], ["Na", "1b", 0, 0, 0.5], ["Ag", "2d", "1/3", "2/3", 0.8397], ["F", "3e", 0.5, 0, 0], ["F", "6i", 0.1725, 0.8275, 0.6806]], "relaxed_in": "r²SCAN", "before_relaxation": {"source": "a calculated one from the Alexandria database", "space_group": "P-3m1", "cell": {"a": 6.348, "c": 7.792}, "sites": [["Cs", "1a", 0, 0, 0], ["Cs", "2d", "1/3", "2/3", 0.3469], ["Na", "1b", 0, 0, 0.5], ["Ag", "2d", "1/3", "2/3", 0.8412], ["F", "3e", 0.5, 0, 0], ["F", "6i", 0.1722, 0.8278, 0.682]]}}, "notes_on_the_results": {"notes": ["Through its 6 F, Na shares corners with 6 Ag. Through its 6 F, Ag shares corners with 3 Na and 3 Ag (Ag–F–Ag 180°). That count leaves out Cs.", "In its magnetic order, a distortion strains the crystal by up to 1.6% and shifts atoms by up to 0.06 Å, which is averaged out in the structure that is given. Before that averaging, Ag has 6 F at 2.08 to 2.23 Å.", "Without a U, the gap in r²SCAN of a compound with moments on an open d shell can be several times too narrow."]}, "run_times": {"relaxation_and_ground_state": ["The learned potential PET-MAD, first guess at the structure, which DFT may not use (15 atoms): 15 s on 4 vCPUs (AMD EPYC).", "r²SCAN single point, 7 runs (15 atoms): from 7 s (36 k-points, spin-polarised) to 40 s (135 k-points, spin-polarised, light settings) on 4 vCPUs, summing to 2.5 min.", "r²SCAN single point, 9 runs: from 5 s (15 atoms, 448 k-points) to 25 s (30 atoms, 72 k-points, spin-polarised, light settings) on 16 vCPUs, summing to 2.2 min.", "r²SCAN relaxation, 4 runs (5 steps): from 7 s (15 atoms, 144 k-points) to 16 s (30 atoms, 45 k-points, spin-polarised) on 16 vCPUs, summing to 45 s.", "r²SCAN single point with band energies, 3 runs (30 atoms, 72 k-points, spin-polarised): from 15 s (bands at 15 k-points) to 51 s (bands at 91 k-points) on 16 vCPUs (AMD EPYC), summing to 90 s.", "Together these used 82 vCPU-minutes."]}}